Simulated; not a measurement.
{"formula": "Ga0.867Ir0.133As", "space_group": "F-43m", "property": "random alloy", "of": {"alloy": "Ga1-xIrxAs", "x": 0.133}, "method": {"name": "r²SCAN on a special quasirandom cell of 60 atoms, at 0 K and without the entropy of mixing", "program": "The DFT code, and icet 4.0 for the arrangement", "known_error": "We have no test on such alloys, and in our tests on eight alloys of two metals, the mixing energy missed the measured or fitted one by 17 meV per atom on average, and by 48 in Cu–Au."}, "notes": ["The cell holds only 4 Ir atoms, so it is a rough stand-in for a random alloy.", "The distances are means over each shared site's 4 nearest atoms."], "caution": "Some of these results are doubtful; see the notes after them.", "structure": {"cell": {"a": 5.649}, "sites": [[{"Ga": 0.867, "Ir": 0.133}, "4a", 0, 0, 0], ["As", "4c", 0.25, 0.25, 0.25]], "relaxed_in": "r²SCAN", "starting_structure": "one between the relaxed GaAs and IrAs, both begun in the structure of GaAs, which is a measured one from the Crystallography Open Database"}, "values": {"mixing_energy_meV_per_atom": 64.6, "interaction_parameter_eV_per_shared_site": 1.118, "formation_energy_eV_per_atom": -0.334, "net_spin_moment_μB_per_atom": 0.0, "density_g_per_cm3": 5.93, "volume_Å3_per_atom": 22.54, "volume_above_vegards_law_percent": 0.5, "mean_nearest_neighbour_distances_Å": {"Ga–As": 2.46, "Ir–As": 2.37}}, "ground_state": {"method": "r²SCAN", "program": "dft", "energy_above_hull_meV_per_atom": 138}, "notes_on_the_results": {"notes": ["The cell has no gap in r²SCAN, so HSE06 wasn't run.", "By a learned potential, IrAs would distort in this structure and gain 109 meV per atom. Its energy and volume leave that out, while the alloy's cell was free to distort, so the mixing energy may be too low, and the departure from Vegard's law may be the distortion's.", "Among measured and predicted phases the hull is of GaAs (F-43m), IrAs2 (P2_1/c) and Ir3Ga5 (P-4n2), and lies 73 meV per atom below the end members in this structure, from which the mixing energy is taken.", "The mixing energy takes the end members on the cell's own k-points, and would be 63.9 meV per atom with them on their usual meshes. In our tests on small cells of metals, the k-points left errors of up to 4 meV per atom in the mixing energy.", "Neither end member was found to have moments, and the cell was started with parallel spins on Ir. Another cell, which was started without spin, gave a mixing energy of 64.6 meV per atom, at x = 0.133. No other start was tried, so a lower state may exist.", "The structure is the supercell's average, in GaAs's symmetry, and the atoms lie up to 0.19 Å from its sites. A learned potential took the relaxation's first steps, and DFT finished it.", "The formation energy is relative to α-Ga, fcc Ir and black As (not its usual form)."]}, "run_times": {"this_property": ["r²SCAN single point, 2 runs (2 atoms): 4 s (9×9×9 k-mesh) and 11 s (6×6×6 k-mesh, spin-polarised) on 4 vCPUs (Intel Xeon).", "r²SCAN relaxation (2 atoms, 7×7×7 k-mesh, 4 steps): 10 s on 4 vCPUs (Intel Xeon).", "r²SCAN single point with band energies, 2 runs (2 atoms, 8×8×8 k-mesh): 6 s (bands at 2 k-points) and 14 s (bands at 96 k-points) on 4 vCPUs (Intel Xeon).", "The learned potential PET-MAD, first guess at the structure, which DFT may not use (2 atoms): 9 s on 4 vCPUs (AMD EPYC).", "r²SCAN single point, 7 runs (2 atoms): from 5 s (11×11×11 k-mesh, light settings) to 42 s (2,400 k-points) on 4 vCPUs, summing to 1.8 min.", "r²SCAN single point, 2 runs (60 atoms, 80 k-points): 3.9 min and 11 min (spin-polarised) on 16 vCPUs (AMD EPYC).", "r²SCAN relaxation, 4 runs (2 atoms): from 5 s (1,024 k-points, 2 steps) to 14 s (17×17×17 k-mesh, 3 steps) on 4 vCPUs (AMD EPYC), summing to 35 s.", "r²SCAN relaxation, 3 runs (60 atoms, 36 k-points, 7 steps): from 5.2 min to 12 min (spin-polarised) on 16 vCPUs (AMD EPYC), summing to 28 min.", "r²SCAN single point with band energies (2 atoms, 10×10×10 k-mesh, bands at 177 k-points): 8 s on 4 vCPUs (AMD EPYC).", "The learned potential PET-OMat, relaxations of the shaken end members, with the choice of their supercell (60 atoms): 74 s on 4 vCPUs (AMD EPYC).", "icet and the learned potential PET-OMat, search for a special quasirandom structure, and its relaxation to start DFT from (60 atoms): 30 s on 4 vCPUs (AMD EPYC).", "Together these used 12 vCPU-hours.", "Its runs, timed or not, include those on its pure end members."]}}